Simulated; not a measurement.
{"material": "YAu on GaAs(001)", "family": "metallic compounds on III–V and II–VI semiconductors", "design": {"semiconductor": "GaAs", "face": "(001)", "contact": "YAu"}, "name": "YAu on GaAs(001)", "semiconductor": "GaAs", "semiconductor_face": "(001)", "contact": "YAu", "contact_structure": "relaxed from COD 1510318", "contact_space_group": "Pm-3m", "spin": "none, so any magnetic order is left out", "terminating_element": null, "segregated_element": null, "method": "Periodic cells of alternating semiconductor and contact, each with two interfaces and its own orientation of the contact, which takes the strain. The learned potential PET-MAD chose each cell's endings and arrangement. Our DFT code then relaxed all but the semiconductor's middle in r²SCAN (PAW, 480 eV). A barrier joins r²SCAN's Fermi level to the bulk's HSE06 band edges through the electrostatic potential in that middle, with spin–orbit coupling in the valence edge. It and the interface energy are means of the cell's two interfaces. The interface energy is against the bulk semiconductor and the strained contact, whose strain energy is the learned potential's, at the chemical potentials given, which are in the middle of any range that is left free, and against the pure element for any added atoms. That with no reservoir has each cell at the potentials that favour it least, of those that the two crystals allow. A relaxation has settled once its forces are under 0.12 eV/Å and the next step promises under 0.03 eV, or once they are under 0.35 eV/Å and two steps have gained under 0.03 eV.", "check_against_measurements": {"summary": "This method failed its comparison with measurements on such contacts. Against 47 published barriers of cleanly laid contacts on III–V crystals, nearly all pure metals and two on an antimony-covered face, it was 0.30 eV off (root mean square), and 0.19 eV too low on average. The difference between two contacts on one crystal was 0.22 eV off, which is worse than the 0.17 eV of predicting none, though the difference between two semiconductors under one metal did beat that. These compounds, the ordered alloys and interface energies are unchecked. So these values are this method's, and aren't known to be a real contact's.", "properties": {}}, "notes": ["arsenic's chemical potential is against its layers as r²SCAN relaxed them, which lie much further apart than in grey arsenic", "every interface is clean and at 0 K; the search lets the outer 3 to 4 Å of each crystal mix, which for a reactive metal can take up most or all of the contact, as that may be only 11 Å thick", "the search is short and can miss the lowest arrangement, and the barriers have no image lowering or band bending", "the k-mesh is shifted to leave out the zone's centre, so states at a band's very edge aren't sampled; a negative barrier means that the Fermi level lies in the band, and its size is rough", "VASP supplied the band edges' small steps from the k-mesh to the true extrema, and the spin–orbit shift"], "caution": "Some of these results are doubtful; see the notes after them.", "electron_barrier_eV": 0.13, "hole_barrier_eV": 1.09, "hse06_band_gap_eV": 1.23, "interface_energy_J_per_m2": -0.51, "interface_energy_with_no_reservoir_J_per_m2": 0.59, "values_are": "means over the cells", "cells_without_a_result": 0, "barrier_standard_error_eV": 0.24, "barrier_standard_error_is": "from the difference between a cell's two interfaces", "chemical_potentials_against_the_elements_eV": {"Ga": -0.45, "As": -0.45, "Y": -0.94, "Au": -0.94}, "cells": [{"contact_face": "(100)", "contact_strains_percent": [0.1, 0.1], "area_angstrom2": 64.3, "formula": "As36Au20Ga31Y27", "electron_barrier_eV": 0.13, "hole_barrier_eV": 1.09, "interface_energy_J_per_m2": -0.51, "rough_electron_barriers_at_the_semiconductors_upper_and_lower_faces_from_the_field_in_its_middle_eV": [-0.1, 0.37], "k_mesh": [4, 4, 1], "largest_force_eV_per_angstrom": 0.092, "relaxation_settled": true, "thickest_mixed_layer_angstrom": 4.5, "contact_atoms": 47, "contact_atoms_over_3.6_angstrom_from_the_semiconductors": 27, "structure_from_the_learned_potential": {"lattice_angstrom": [[8.019, 0.0, 0.0], [0.0, 8.019, 0.0], [-1.362, 2.321, 40.889]], "species": ["Au", "Au", "Au", "Au", "Au", "As", "Y", "Y", "Y", "Y", "As", "As", "As", "Ga", "Y", "Y", "Ga", "Ga", "Ga", "Y", "As", "As", "As", "As", "Ga", "Ga", "Ga", "Ga", "As", "As", "As", "As", "Ga", "Ga", "Ga", "Ga", "As", "As", "As", "As", "Ga", "Ga", "Ga", "Ga", "As", "As", "As", "As", "Ga", "Ga", "Ga", "Ga", "As", "As", "As", "As", "Ga", "Ga", "Ga", "Ga", "As", "As", "As", "As", "Ga", "Ga", "Ga", "Ga", "As", "As", "As", "As", "Y", "Ga", "Ga", "Ga", "As", "As", "Y", "Y", "As", "As", "Y", "Y", "Au", "Au", "Au", "Au", "Au", "Y", "Y", "Y", "Y", "Y", "Au", "Au", "Au", "Au", "Au", "Y", "Y", "Y", "Y", "Y", "Au", "Au", "Au", "Au", "Au", "Y", "Y", "Y", "Y", "Y"], "cartesian_positions_angstrom": [[5.717, 4.79, -15.759], [1.275, 6.657, -15.741], [7.496, 2.225, -15.767], [3.863, 0.537, -15.742], [2.743, 3.531, -14.961], [6.783, 7.588, -14.109], [4.068, 6.333, -13.771], [8.004, 4.761, -13.747], [1.446, 0.975, -13.74], [5.303, 2.222, -13.554], [1.744, 6.308, -12.013], [5.269, 4.79, -11.877], [7.863, 2.416, -11.793], [3.766, 0.566, -11.583], [2.58, 3.417, -11.385], [7.008, 7.537, -11.314], [7.222, 4.533, -10.377], [5.352, 1.936, -10.052], [1.079, 6.078, -9.582], [4.091, 6.122, -9.576], [1.989, 0.229, -8.773], [2.028, 3.95, -8.616], [6.047, 7.956, -8.585], [5.925, 3.803, -8.436], [0.064, -0.003, -7.133], [3.946, 0.094, -7.171], [8.009, 3.944, -7.071], [3.898, 4.047, -7.006], [4.003, 6.098, -5.697], [3.995, 2.016, -5.674], [8.025, 5.998, -5.712], [8.036, 1.963, -5.658], [6.015, 2.005, -4.253], [6.015, 6.015, -4.253], [2.005, 2.005, -4.253], [2.005, 6.015, -4.253], [6.015, 4.01, -2.835], [6.015, 0.0, -2.835], [2.005, 4.01, -2.835], [2.005, 0.0, -2.835], [0.0, 0.0, -1.418], [0.0, 4.01, -1.418], [4.01, 0.0, -1.418], [4.01, 4.01, -1.418], [0.0, 2.005, 0.0], [0.0, 6.015, 0.0], [4.01, 2.005, 0.0], [4.01, 6.015, 0.0], [2.005, 6.015, 1.418], [2.005, 2.005, 1.418], [6.015, 6.015, 1.418], [6.015, 2.005, 1.418], [2.005, 0.0, 2.835], [2.005, 4.01, 2.835], [6.015, 0.0, 2.835], [6.015, 4.01, 2.835], [4.01, 4.01, 4.253], [4.01, 0.0, 4.253], [8.019, 4.01, 4.253], [8.019, 0.0, 4.253], [4.019, 6.014, 5.731], [4.02, 2.004, 5.682], [8.006, 6.013, 5.651], [7.998, 2.006, 5.708], [2.012, 2.002, 7.053], [1.914, 6.02, 7.073], [6.108, 6.029, 7.126], [5.989, 2.002, 7.138], [2.13, 0.042, 8.58], [2.167, 3.975, 8.564], [5.928, 3.995, 8.681], [5.928, 0.025, 8.667], [3.979, 6.038, 9.351], [3.996, 1.948, 9.765], [0.054, 8.005, 9.796], [0.094, 4.035, 9.745], [0.036, 6.013, 11.408], [0.03, 1.977, 11.434], [6.057, -0.08, 12.424], [5.963, 3.949, 12.004], [3.974, 5.963, 12.123], [4.029, 1.954, 12.391], [1.98, 8.009, 12.578], [1.943, 3.993, 12.483], [-0.135, 0.968, 14.619], [2.678, 2.374, 14.803], [1.063, 5.978, 14.679], [6.235, 4.363, 14.836], [4.257, 7.549, 14.786], [6.782, 6.765, 16.33], [3.591, 5.035, 16.1], [0.467, 3.45, 16.325], [5.274, 1.882, 16.153], [1.964, 0.166, 16.553], [1.19, 5.792, 18.242], [5.976, 4.243, 18.029], [2.955, 2.722, 18.05], [-0.501, 1.09, 18.169], [4.448, 7.497, 18.199], [6.807, 6.624, 19.919], [3.634, 5.077, 19.854], [0.421, 3.417, 19.901], [5.189, 1.869, 19.953], [1.987, 0.278, 20.004], [1.221, 5.853, 21.647], [5.96, 4.172, 21.755], [2.905, 2.585, 21.818], [-0.515, 1.096, 21.741], [4.496, 7.556, 21.784], [6.905, 6.683, 23.47], [3.573, 5.031, 23.447], [0.377, 3.49, 23.428], [5.22, 1.835, 23.89], [2.056, 0.198, 23.517]]}, "structure_relaxed_in_r2scan": {"lattice_angstrom": [[8.019, 0.0, 0.0], [0.0, 8.019, 0.0], [-1.44, 2.294, 40.978]], "species": ["Au", "Au", "Au", "Au", "Au", "As", "Y", "Y", "Y", "Y", "As", "As", "As", "Ga", "Y", "Y", "Ga", "Ga", "Ga", "Y", "As", "As", "As", "As", "Ga", "Ga", "Ga", "Ga", "As", "As", "As", "As", "Ga", "Ga", "Ga", "Ga", "As", "As", "As", "As", "Ga", "Ga", "Ga", "Ga", "As", "As", "As", "As", "Ga", "Ga", "Ga", "Ga", "As", "As", "As", "As", "Ga", "Ga", "Ga", "Ga", "As", "As", "As", "As", "Ga", "Ga", "Ga", "Ga", "As", "As", "As", "As", "Y", "Ga", "Ga", "Ga", "As", "As", "Y", "Y", "As", "As", "Y", "Y", "Au", "Au", "Au", "Au", "Au", "Y", "Y", "Y", "Y", "Y", "Au", "Au", "Au", "Au", "Au", "Y", "Y", "Y", "Y", "Y", "Au", "Au", "Au", "Au", "Au", "Y", "Y", "Y", "Y", "Y"], "cartesian_positions_angstrom": [[5.765, 4.82, -15.811], [1.361, 6.646, -15.781], [7.57, 2.27, -15.797], [3.915, 0.554, -15.734], [2.729, 3.544, -14.993], [6.812, 7.593, -14.151], [4.046, 6.273, -13.837], [8.083, 4.763, -13.808], [1.474, 0.997, -13.749], [5.348, 2.263, -13.621], [1.77, 6.315, -11.997], [5.279, 4.773, -11.901], [7.885, 2.414, -11.824], [3.83, 0.589, -11.633], [2.576, 3.389, -11.363], [6.962, 7.602, -11.366], [7.239, 4.541, -10.433], [5.353, 1.903, -10.032], [1.043, 6.093, -9.589], [4.067, 6.164, -9.664], [1.944, 0.256, -8.709], [2.02, 3.956, -8.578], [6.04, 7.942, -8.557], [5.929, 3.829, -8.448], [0.06, -0.039, -7.114], [3.923, 0.085, -7.161], [7.995, 3.927, -7.069], [3.917, 4.054, -7.008], [4.007, 6.097, -5.669], [3.999, 2.018, -5.659], [8.014, 5.973, -5.673], [8.024, 1.949, -5.642], [6.015, 2.005, -4.253], [6.015, 6.015, -4.253], [2.005, 2.005, -4.253], [2.005, 6.015, -4.253], [6.015, 4.01, -2.835], [6.015, 0.0, -2.835], [2.005, 4.01, -2.835], [2.005, 0.0, -2.835], [0.0, 0.0, -1.418], [0.0, 4.01, -1.418], [4.01, 0.0, -1.418], [4.01, 4.01, -1.418], [0.0, 2.005, 0.0], [0.0, 6.015, 0.0], [4.01, 2.005, 0.0], [4.01, 6.015, 0.0], [2.005, 6.015, 1.418], [2.005, 2.005, 1.418], [6.015, 6.015, 1.418], [6.015, 2.005, 1.418], [2.005, 0.0, 2.835], [2.005, 4.01, 2.835], [6.015, 0.0, 2.835], [6.015, 4.01, 2.835], [4.01, 4.01, 4.253], [4.01, 0.0, 4.253], [8.019, 4.01, 4.253], [8.019, 0.0, 4.253], [4.018, 6.02, 5.69], [4.022, 2.01, 5.669], [8.007, 6.014, 5.629], [7.996, 2.011, 5.688], [2.008, 2.016, 7.054], [1.927, 6.031, 7.052], [6.092, 6.036, 7.098], [5.992, 2.018, 7.137], [2.108, 0.046, 8.539], [2.152, 3.996, 8.546], [5.922, 4.024, 8.625], [5.926, 0.026, 8.609], [3.975, 6.064, 9.402], [3.985, 1.996, 9.715], [0.038, 8.008, 9.783], [0.068, 4.052, 9.742], [0.023, 6.046, 11.376], [0.037, 1.999, 11.398], [6.059, -0.014, 12.498], [5.968, 3.95, 12.107], [3.998, 5.992, 12.128], [4.004, 1.979, 12.279], [1.989, 8.02, 12.675], [1.952, 4.017, 12.504], [-0.133, 0.968, 14.648], [2.647, 2.391, 14.803], [1.169, 5.916, 14.786], [6.176, 4.283, 14.9], [4.233, 7.436, 14.755], [6.782, 6.73, 16.298], [3.613, 4.981, 16.187], [0.45, 3.429, 16.341], [5.254, 1.807, 16.115], [1.971, 0.176, 16.53], [1.177, 5.816, 18.253], [5.98, 4.208, 18.099], [2.981, 2.655, 18.096], [-0.482, 1.068, 18.162], [4.44, 7.472, 18.238], [6.809, 6.624, 19.944], [3.624, 5.049, 19.903], [0.408, 3.421, 19.952], [5.211, 1.856, 19.997], [1.986, 0.264, 20.005], [1.23, 5.83, 21.674], [5.972, 4.192, 21.812], [2.842, 2.589, 21.815], [-0.48, 1.104, 21.776], [4.478, 7.476, 21.758], [6.892, 6.683, 23.522], [3.571, 5.019, 23.519], [0.367, 3.481, 23.532], [5.204, 1.819, 23.977], [2.054, 0.206, 23.534]]}}], "notes_on_the_results": {"notes": ["in cell 1 the two interfaces together are rich in the semiconductor's anions, as the search could choose among a face's endings and add atoms; a real contact with fewer to draw on could have another barrier", "at electron barriers under 0.23 eV the Fermi level is inside r²SCAN's own conduction band, whose electrons may hold the barrier up", "in its cell the two crystals have mixed, so the interface isn't abrupt: the barrier there is that of the mixed layer found, and not of the contact's own crystal and face, and the interface energy includes the heat of that reaction, as far as this thin cell and short search let it go", "the search could add or remove atoms at the chemical potentials given, as if from a reservoir, and the interface energy includes what that gained; had the two crystals been their only source, with pure elements left over, the same cells would give 0.59 J/m², or less if those elements reacted in turn", "the calculated gap is 0.2 to 0.4 eV narrower than the measured one"]}, "run_times": ["structure search with the learned potential PET-MAD (114 atoms): 465 s on 16 vCPUs (AMD EPYC).", "r²SCAN relaxation in our DFT code (114 atoms): 115 s on 16 vCPUs (AMD EPYC).", "r²SCAN single point in our DFT code (114 atoms): 620 s on 16 vCPUs (AMD EPYC)."]}